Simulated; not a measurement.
{"formula": "YZr2Ni", "space_group": "P4mm", "property": "optical response and colour of a metal", "method": {"name": "r²SCAN", "program": "dft", "known_error": "In our tests on 21 metals, its reflectance near 633 nm missed the measured one by 4 percentage points in the median, but by 19 to 28 in copper, TiN and AuAl₂, and in an earlier test by 38 in VN."}, "notes": ["The spectrum is that of independent particles, without local fields or spin–orbit coupling. The free electrons' damping isn't calculated, but taken as 0.1 eV. The transitions between bands are smeared by 0.1 eV, and their lifetimes, which would smooth peaks and dips, are left out.", "A reflectance is a flat surface's at normal incidence, and the colour is that of its mirror reflection in daylight. They and ε are means over polarisations. The film is free-standing and has that mean ε, and the sunlight is AM1.5G. The sphere is far smaller than the wavelength, and a value for a range is a mean over photon energy.", "The lowest plasmon is taken as the first energy at which ε₁ rises through zero with an ε₂ under 2, or under 5 if that zero is sharp. The strongest peak of energy loss can lie far higher. Over 8 eV ε₁ often grazes zero, so the plasmon can be many eV wide, and another zero could have counted. Its energy hasn't been tested against measurement."], "values": {"unscreened_plasma_energy_of_free_electrons_eV": 3.51, "least_unscreened_plasma_energy_over_polarisations_eV": 2.86, "polarisation_of_plasmon_and_onset": "across c", "lowest_plasmon_eV": 13.78, "interband_onset_eV": null, "reflectance_percent": {"450 nm": 57, "550 nm": 56, "633 nm": 60, "650 nm": 59}, "permittivity_at_633_nm": {"ε1": -5.3, "ε2": 21}, "interband_ε2": {"0.5 eV": 57, "0.75 eV": 47, "1 eV": 50, "1.25 eV": 46, "1.5 eV": 33, "2 eV": 20, "3 eV": 11, "5 eV": 7.4}, "plasmonic_quality_−ε1/ε2_at_633_nm": 0.25, "colour_CIELAB": {"L*": 80, "a*": 2, "b*": 0, "C*": 2}, "sunlight_absorbed_by_an_opaque_piece_percent": 38, "daylight_through_a_10_nm_film_percent": 24, "width_of_hyperbolic_range_eV": 0.0, "absorption_of_a_small_sphere_in_water_um2_per_um3": {"400 to 700 nm": 17, "700 to 1350 nm": 3.9}, "mean_interband_ε2_from_800_to_2500_nm": 47}, "structure": {"cell": {"a": 3.249, "c": 8.26}, "sites": [["Y", "1a", 0, 0, 0], ["Zr", "1a", 0, 0, 0.4042], ["Zr", "1b", 0.5, 0.5, 0.6606], ["Ni", "1b", 0.5, 0.5, 0.2348]], "relaxed_in": "r²SCAN", "starting_structure": "a calculated one from the Alexandria database"}, "ground_state": {"method": "r²SCAN", "program": "dft", "energy_above_hull_meV_per_atom": 94, "magnetic_order": "none"}, "notes_on_the_results": {"notes": ["The free electrons' plasma energy is 3.51 eV (3.8 across c and 2.9 along c). The plasmon is given for light polarised across c, where the crystal conducts best. That polarisation's ε₁ first rises through zero at 0.68 eV, but with an ε₂ of 41 that is too damped to count as a plasmon. The lowest zero that is sharp, or has little loss, is the plasmon at 13.78 eV.", "Up to 8 eV, the mean ε₂ of the transitions between bands has a local peak of 3.6 at 7.3 eV. For light polarised across c, the ε₂ of the transitions between bands is already over 1 at 0.3 eV, the lowest energy that is looked at, so no onset is given. A clear window, in which it stays under 1 just above the plasmon, is looked for only where the plasmon lies under 5 eV.", "The absorption of a small sphere of it in water has no strong, clear peak between 0.5 and 5 eV, but rises to 72 μm² per μm³ by 5 eV. The sphere's plasmon needs ε₁ near −3.5 and a small ε₂.", "From 0.3 eV, the lowest energy that is looked at, to 0.67 eV, ε₁ is negative for one polarisation and positive for another, and that is the widest of several such stretches. But to count as hyperbolic it has to be larger in size than ε₂ in both, and no such range is 0.05 eV wide. Within that stretch it comes nearest at 0.40 eV, where ε is −32 + 78i across c and 28 + 71i along c."]}, "run_times": {"this_property": ["r²SCAN single point with independent-particle optics (4 atoms, 726 k-points, 363-point k-mesh for the optics, 74 bands, k·p interpolation between the k-points): 35 s on 4 vCPUs (AMD EPYC)."]}}